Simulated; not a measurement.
{"formula": "TbYO2Te", "space_group": "P2_1/m", "property": "band gap", "method": {"name": "HSE06, without phonons or spin–orbit coupling, but for the values that name the coupling", "program": "our DFT code", "known_error": "In our tests on six semiconductors with 4f electrons in the core, HSE06's gap was narrower than the measured one, mostly an edge of absorption, by 0.35 eV on average and by up to 0.6."}, "notes": ["HSE06's band edges were sought on its k-mesh, at points where the ground state's bands lie at or near their edges, and where its own levels pointed to a narrower gap. So a place that symmetry doesn't fix is usually taken from those bands, and is only rough.", "Real 4f levels can lie within the gap, and absorb light below it.", "Coordinates of k are in the reciprocal axes of the conventional cell.", "The remaining notes are on the crystal's structure and ground state.", "Tb is calculated as trivalent, with its 4f electrons held in the core, so their moment and levels are left out. Its PAW file is pslibrary's, regenerated with an added f projector that was set by agreement with VASP.", "The ground state's values with spin–orbit coupling are our DFT code's without it, plus the changes that VASP finds in r²SCAN, since our DFT code can't add it with our PAW files that hold 4f electrons in the core."], "structure": {"cell": {"a": 6.779, "b": 4.066, "c": 7.742, "beta": 106.49}, "sites": [["Tb", "2e", 0.1678, 0.25, 0.4213], ["Y", "2e", 0.1623, 0.25, 0.9113], ["O", "2e", 0.9817, 0.25, 0.6231], ["O", "2e", 0.9936, 0.25, 0.1211], ["Te", "2e", 0.5479, 0.25, 0.2598]], "relaxed_in": "r²SCAN", "starting_structure": "a calculated one from the Alexandria database"}, "values": {"band_gap_eV": 2.66, "gap_type": "indirect", "valence_top_at": "near k = (0.25, 0, −0.11)", "conduction_bottom_at": "near k = (0.5, 0.44, −0.5)", "least_direct_gap_eV": 3.21, "least_direct_gap_at": "zone-boundary point k = (0.5, 0, 0)", "band_gap_with_spin_orbit_eV": 2.56, "least_direct_gap_with_spin_orbit_eV": 3.13}, "ground_state": {"method": "r²SCAN", "program": "our DFT code", "energy_above_hull_meV_per_atom": 0, "band_gap_eV": 2.28, "band_gap_with_spin_orbit_eV": 2.18, "magnetic_order_without_4f_moments": "none"}, "notes_on_the_results": {"notes": ["The gap with spin–orbit coupling is HSE06's, less the 0.10 eV that the coupling takes from the gap in VASP's r²SCAN on this structure. That is only an estimate. The least direct gap with it is estimated in the same way. The coupling can't be added in our DFT code, since our PAW files with 4f electrons in the core are only scalar-relativistic.", "The remaining notes are on the crystal's structure and ground state.", "Tb's filled 4f level can really lie above the anions' bands, and narrow the gap greatly. Tb₂O₃'s measured optical gap is 3.8 eV (quoted by Gillen et al., arXiv:1208.0503), while in our test HSE06 gave 5.1 with Tb's 4f shell frozen."]}, "run_times": {"this_property": ["Our DFT code, HSE06 single point with band energies (10 atoms, 50 k-points, bands at 8 k-points): 1.9 min on 16 vCPUs (Intel Xeon)."]}}